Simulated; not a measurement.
{"formula": "TiP4O12", "space_group": "C2/c", "property": "effective masses", "method": {"name": "r²SCAN without spin–orbit coupling or phonons, as the bare bands' conductivity masses, averaged over each edge's carriers at 300 K", "program": "The DFT code and BoltzTraP2 26.3.1"}, "notes": ["A carrier's mass is the harmonic mean over directions.", "The distance to the next band is the least at one k-point, among the states within 0.1 eV of the edge.", "A density-of-states mass gives the effective density of states at 300 K, and can lie under the conductivity mass where a band isn't parabolic.", "Values are capped at 50 mₑ. A heavier mass is only rough, and the interpolation's noise can make it far too light.", "Coordinates of k are in the reciprocal axes of the conventional cell.", "The remaining notes are on the crystal's structure and ground state.", "The gap in r²SCAN is typically 20 to 30% too narrow, by our tests."], "caution": "Some of these results are doubtful; see the notes after them.", "structure": {"cell": {"a": 11.85, "b": 8.28, "c": 10.081, "beta": 119.85}, "sites": [["Ti", "4e", 0, 0.0497, 0.25], ["P", "8f", 0.0015, 0.258, 0.9749], ["P", "8f", 0.2004, 0.4863, 0.1915], ["O", "8f", 0.0257, 0.2142, 0.3991], ["O", "8f", 0.0328, 0.1207, 0.9029], ["O", "8f", 0.1134, 0.3536, 0.657], ["O", "8f", 0.118, 0.3826, 0.0366], ["O", "8f", 0.1811, 0.0393, 0.317], ["O", "8f", 0.2175, 0.4082, 0.3294]], "relaxed_in": "r²SCAN", "starting_structure": "a calculated one from the Materials Project"}, "values": {"electron_mass_mₑ": 5.3, "electron_masses_by_direction_mₑ": {"along c": 1.8, "along b": "over 50", "normal to the bc plane": "over 50"}, "electron_density_of_states_mass_mₑ": 11, "effective_density_of_conduction_states_at_300_K_per_cm3": 9.6e+20, "conduction_bottom_at": "zone-boundary point k = (0.5, 0.5, 0)", "distance_to_the_next_conduction_band_eV": 0.1, "hole_mass_mₑ": 11, "hole_masses_by_direction_mₑ": {"along b": 6.8, "along [101]": 12, "at 10° from [10−1]": 26}, "hole_density_of_states_mass_mₑ": 7.8, "effective_density_of_valence_states_at_300_K_per_cm3": 5.5e+20, "valence_top_at": "zone-boundary point k = (1, 0, 0)", "distance_to_the_next_valence_band_eV": 0.0}, "ground_state": {"method": "r²SCAN", "program": "dft", "energy_above_hull_meV_per_atom": 23, "magnetic_order": "none"}, "notes_on_the_results": {"notes": ["Electrons, whose edge lies at the zone-boundary point k = (0.5, 0.5, 0): 1.81 mₑ along c, 120 along b and 380 normal to the bc plane, with a harmonic mean of 5.32. Their density-of-states mass, with all bands and valleys, is 11.3 mₑ. At the edge's own wavevector, the next band lies 0.22 eV higher. Among the states within 0.1 eV of the edge, that vertical distance falls to about 0.10 eV.", "The remaining notes are on the crystal's structure and ground state.", "Another structure of this formula, one from the Materials Project in space group Pbcn, lies 5 meV per atom below the crystal."], "on_the_method": {"known_error": "We have no test on bands as narrow as its electrons' and holes', whose masses depend strongly on the functional, and whose real carriers often hop as small polarons."}}, "run_times": {"this_property": ["r²SCAN single point with band energies, 5 runs (34 atoms, 30 k-points): from 11 s (bands at 42 k-points) to 73 s (bands at 320 k-points) on 16 vCPUs (AMD EPYC), summing to 4.2 min.", "BoltzTraP2, band interpolation and Boltzmann transport (34 atoms, 14 bands, 547 irreducible k-points): 6 s on 4 vCPUs (AMD EPYC).", "Together these used 68 vCPU-minutes."]}}